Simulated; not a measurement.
{"formula": "Bi2Te", "space_group": "P-3m1", "property": "shifts of the vibrations at Γ with pressure", "method": {"name": "harmonic modes at Γ, from force constants by displacements in r²SCAN+rVV10, in cells with 2% less and more volume, with the shape and atoms relaxed", "program": "The DFT code, with our own scripts for the modes and their slopes", "known_error": "In our only test on a metal, Sb, the slope was nearly twice the measured one, while in 14 insulators without moments, half of 62 measured slopes, all under 10 cm⁻¹ per GPa, were met within 0.4."}, "notes": ["A Grüneisen parameter is −d ln ν/d ln V, and a slope is that times the frequency over the bulk modulus, both at zero pressure and 0 K.", "Under 50 cm⁻¹ neither a Grüneisen parameter nor a slope counts as a value, since a small error in the forces can change them much.", "In our tests, two codes' Grüneisen parameters differed by up to 0.15 for lines above 170 cm⁻¹, and mostly by up to 0.4 for those from 90 to 150, and none under 90 was compared. For a line near 90 cm⁻¹ that pressure softens fast, they were −5.9 and −4.4.", "In our tests on 20 non-magnetic metals in r²SCAN, 1.5 times the k-points along each axis changed the highest line's Grüneisen parameter by 3% or less in 18, and by 10 and 14% in the other two.", "The k-points can move a metal's low modes far: in our tests a denser mesh raised one by half in one metal, and made a large imaginary one real in another.", "The vibrations are calculated without spin–orbit coupling, which can shift them with such heavy atoms."], "caution": "Some of these results are doubtful; see the notes after them.", "values": {"highest_mode_slope_cm-1_per_GPa": 1.8, "highest_mode_gruneisen_parameter": 0.4, "least_gruneisen_parameter_of_modes_from_50_cm-1": -0.1, "modes": [{"frequency_cm-1": 21, "symmetry": "Eu", "allowed_in": "infrared", "gruneisen_parameter": null, "slope_cm-1_per_GPa": null, "kinetic_energy_and_motion": "Bi 85%"}, {"frequency_cm-1": 27, "symmetry": "Eg", "allowed_in": "Raman", "gruneisen_parameter": null, "slope_cm-1_per_GPa": null, "kinetic_energy_and_motion": "Bi 96%"}, {"frequency_cm-1": 30, "symmetry": "A2u", "allowed_in": "infrared", "gruneisen_parameter": null, "slope_cm-1_per_GPa": null, "kinetic_energy_and_motion": "Bi 77%, Te 23%"}, {"frequency_cm-1": 39, "symmetry": "A1g", "allowed_in": "Raman", "gruneisen_parameter": null, "slope_cm-1_per_GPa": null, "kinetic_energy_and_motion": "Bi 95%; stretches Bi–Bi"}, {"frequency_cm-1": 40, "symmetry": "Eg", "allowed_in": "Raman", "gruneisen_parameter": null, "slope_cm-1_per_GPa": null, "kinetic_energy_and_motion": "Bi 74%, Te 26%"}, {"frequency_cm-1": 60, "symmetry": "A1g", "allowed_in": "Raman", "gruneisen_parameter": 2.2, "slope_cm-1_per_GPa": 4.0, "kinetic_energy_and_motion": "Bi 59%, Te 41%"}, {"frequency_cm-1": 76, "symmetry": "Eu", "allowed_in": "infrared", "gruneisen_parameter": 2.4, "slope_cm-1_per_GPa": 5.5, "kinetic_energy_and_motion": "Te 69%, Bi 31%; stretches Bi–Te"}, {"frequency_cm-1": 97, "symmetry": "Eg", "allowed_in": "Raman", "gruneisen_parameter": 0.2, "slope_cm-1_per_GPa": 0.7, "kinetic_energy_and_motion": "Te 56%, Bi 44%; stretches Bi–Te"}, {"frequency_cm-1": 101, "symmetry": "Eu", "allowed_in": "infrared", "gruneisen_parameter": 0.7, "slope_cm-1_per_GPa": 2.2, "kinetic_energy_and_motion": "Te 92%; stretches Bi–Te"}, {"frequency_cm-1": 106, "symmetry": "Eg", "allowed_in": "Raman", "gruneisen_parameter": 0.4, "slope_cm-1_per_GPa": 1.2, "kinetic_energy_and_motion": "Bi 85%; stretches Bi–Bi"}, {"frequency_cm-1": 109, "symmetry": "A2u", "allowed_in": "infrared", "gruneisen_parameter": 0.7, "slope_cm-1_per_GPa": 2.4, "kinetic_energy_and_motion": "Te 93%; stretches Bi–Te"}, {"frequency_cm-1": 112, "symmetry": "Eu", "allowed_in": "infrared", "gruneisen_parameter": 0.3, "slope_cm-1_per_GPa": 1.0, "kinetic_energy_and_motion": "Bi 100%; stretches Bi–Bi"}, {"frequency_cm-1": 123, "symmetry": "A1g", "allowed_in": "Raman", "gruneisen_parameter": -0.1, "slope_cm-1_per_GPa": -0.4, "kinetic_energy_and_motion": "Bi 97%; stretches Bi–Bi"}, {"frequency_cm-1": 125, "symmetry": "A2u", "allowed_in": "infrared", "gruneisen_parameter": 0.4, "slope_cm-1_per_GPa": 1.6, "kinetic_energy_and_motion": "Bi 53%, Te 47%; stretches Bi–Te"}, {"frequency_cm-1": 128, "symmetry": "A2u", "allowed_in": "infrared", "gruneisen_parameter": 0.2, "slope_cm-1_per_GPa": 0.7, "kinetic_energy_and_motion": "Bi 87%; stretches Bi–Bi"}, {"frequency_cm-1": 137, "symmetry": "A1g", "allowed_in": "Raman", "gruneisen_parameter": 0.4, "slope_cm-1_per_GPa": 1.8, "kinetic_energy_and_motion": "Te 52%, Bi 48%; stretches Bi–Te"}], "bulk_modulus_GPa": 33, "percent_change_of_axes_for_1_percent_of_volume": {"a": 0.17, "c": 0.65}}, "structure": {"cell": {"a": 4.466, "c": 18.233}, "sites": [["Bi", "2c", 0, 0, 0.3412], ["Bi", "2d", "1/3", "2/3", 0.1091], ["Bi", "2d", "1/3", "2/3", 0.4308], ["Te", "1a", 0, 0, 0], ["Te", "2d", "1/3", "2/3", 0.7984]], "relaxed_in": "r²SCAN+rVV10", "starting_structure": "a calculated one from the Alexandria database"}, "ground_state": {"method": "r²SCAN+rVV10", "program": "dft", "energy_above_hull_meV_per_atom": 5, "magnetic_order": "none"}, "notes_on_the_results": {"notes": ["If it's really a metal, free electrons largely hide the infrared lines.", "A separate calculation of its harmonic spectrum, by frozen waves, found no imaginary mode at its own wavevectors.", "The remaining notes are on the crystal's structure and ground state.", "The ground state's bands, in r²SCAN+rVV10, touch or overlap only slightly, and that functional can close a real gap."]}, "run_times": {"this_property": ["r²SCAN+rVV10 relaxation in a fixed cell, 7 runs (9 atoms, 162 k-points): from 7 s (4 steps) to 19 s (3 steps) on 16 vCPUs, summing to 85 s.", "r²SCAN+rVV10 finite-difference Γ-point phonons with their ground state, 3 runs (9 atoms, 363 k-points): 5.0 to 9.7 min each on 16 vCPUs, summing to 20 min.", "Together these used 5.7 vCPU-hours."]}}